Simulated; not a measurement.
{"fragment": "CH3CH(CH3)OH", "formula": "C3H8O", "face": "Mo(110)", "about": "Part of a network of reactions for the thermal atomic layer deposition of Mo on itself. The slab was cut from the crystal at rev-vdW-DF2's lattice (a = 3.149 Å), and is 6.7 Å thick, with its lowest 50% of atoms held. In rev-vdW-DF2's tests of this slab with Cl, CO and an adatom, a finer k-mesh than the energies' moved an energy of adsorption by up to 0.03 eV (1.5%), a wider cell (where the site was the same) by 0.02 eV (0.8%), and more held layers by 0.02 eV (0.9%), where the percentages are of those energies' mean size. ", "method": "Plane-wave PAW DFT. rev-vdW-DF2 made the structures and vibrations, from starts that learned potentials proposed, and r²SCAN+rVV10, optB88-vdW and RPBE are single points on those structures. optB88-vdW is close kin to rev-vdW-DF2, so their agreement shows little, and RPBE has no dispersion, so it binds large fragments too weakly. A star marks what is adsorbed. Each fragment is alone in its cell on a clean face, where a film that grows is crowded and rough. Energies are electronic, with no zero-point energy unless they say so. The slab is Mo64, with its lowest 32 atoms held, in a cell of 1.12 nm² by 25 Å, with a dipole correction. Its k-mesh is 2×2 shifted for structures and 3×3 for energies, which are extrapolated from a Gaussian smearing of 0.2 eV. Each energy had a search for lower electronic states. rev-vdW-DF2's also tested for a magnet, and the other methods have spin only where it found one. Free molecules and solids were relaxed in rev-vdW-DF2 too, in cells and meshes of their own, and each method has one cutoff for them and the slab. Atoms count as bonded within 1.22 times the sum of their covalent radii plus 0.1 Å, and hollows of different stacking aren't told apart. Wavenumbers are with the slab held still, so by the reduced mass the stretch of a bond to one of its atoms is too low, by up to about half where that atom is much the lighter.", "search": "The learned potential PET-MAD relaxed 112 starts, which were made by docking it at random sites. It then tried 64 changes to the lowest. Another learned potential relaxed 144 more starts. DFT relaxed 5 of the proposed structures.", "known_errors": ["Against 9 binding energies of H, O and small molecules on Ru, Rh and Ir, derived from measurements, the mean absolute error was 0.33 eV (29% of the mean size) in rev-vdW-DF2, 0.49 (43%) in r²SCAN+rVV10, 0.33 (29%) in optB88-vdW and 0.29 (25%) in RPBE. In rev-vdW-DF2, all of them were too strong. RPBE's error is mostly that of NH₃ and two alkanes, which it binds too weakly or not at all. In rev-vdW-DF2, 7 differences between them of over 0.2 eV (0.61 on average) were 25% off, and 100% had the right sign. So rev-vdW-DF2 missed our pass mark (0.2 eV and 25%, with differences under 50% off and 85% right in sign). Trends between faces are barely tested. No measured case had a halogen, a precursor or a large ligand, or was on Mo or a compound.", "A random 75 early fragments were searched again, about three times as hard and from another seed. In rev-vdW-DF2 that found a state over 0.1 eV lower (3% of a mean formation energy) in 6 of them, by at most 0.8 eV. The larger ones among them had had about 50 to 65 starts on PET-MAD, where later ones have 112."], "adsorption_energy_eV": {"reaction": "CH3CH(CH3)OH(g) → CH3CH(CH3)OH*", "rev-vdW-DF2": -1.03, "r²SCAN+rVV10": -1.19, "optB88-vdW": -1.08, "RPBE": -0.13, "range": "1.06 eV, 124% of their mean size (0.16 eV without RPBE)", "signs": "agree"}, "formation_energy_eV": {"reaction": "3 CH4(g) + H2O(g) → CH3CH(CH3)OH* + 3 H2(g)", "rev-vdW-DF2": 1.11, "r²SCAN+rVV10": 1.18, "optB88-vdW": 1.04, "RPBE": 2.46, "range": "1.42 eV, 98% of their mean size (0.14 eV without RPBE)", "signs": "agree"}, "desorption": {"about": "Whole, by detailed balance with an ideal gas, assuming that every collision sticks with no barrier, on 15 sites a nm². It may react sooner. The adsorbate's atoms vibrate harmonically on a rigid slab, with imaginary modes and those under 50 cm⁻¹ raised to that, which understates the entropy of what is loosely bound.", "°C": [200, 300, 400], "rev-vdW-DF2_zero_point_change_on_adsorbing_eV": 0.02, "free_energy_of_adsorption_at_10_Pa_eV": {"rev-vdW-DF2": [0.24, 0.49, 0.74], "r²SCAN+rVV10": [0.07, 0.32, 0.57], "optB88-vdW": [0.18, 0.43, 0.68]}, "log10_rate_constant_per_s": {"rev-vdW-DF2": [6.5, 8.3, 9.5], "r²SCAN+rVV10": [4.8, 6.8, 8.2], "optB88-vdW": [5.9, 7.8, 9.1], "range": [1.7, 1.5, 1.3]}, "unbound_at_this_structure_or_too_weakly_bound_for_a_rate_in": ["RPBE"]}, "in_rev-vdW-DF2": {"bonded": "O to 2 Mo", "bonds_to_the_slab_Å": {"O11–Mo(s)": [2.35, 2.37]}, "own_bonds_Å": {"C1–C5": 1.51, "C5–C7": 1.51, "C5–O11": 1.5}, "bader_charge_e": -0.06, "bader_charges_e": {"C1": 0.02, "C5": 0.37, "C7": 0.02, "O11": -1.11}, "work_function_eV": {"clean": 4.84, "with_it": 3.85}, "d_band_centre_of_the_bonded_atoms_when_clean_eV": -0.21, "largest_move_of_a_slab_atom_Å": 0.09, "wavenumbers_cm-1": "47 52 64 134 142 200 227 276 371 430 484 527 728 871 909 919 1010 1119 1133 1203 1302 1314 1356 1371 1423 1427 1440 1448 2892 2931 2935 3001 3004 3013 3017 3365", "poses_and_their_eV_above_it_on_the_structures_mesh": [["O to 2 Mo", 0.0], ["O to 1 Mo", 0.09], ["O to 2 Mo", 0.1], ["O to 1 Mo", 0.15]], "structure_Å": "C1 0.00 0.00 3.92; H2 0.04 1.01 4.35; H3 0.88 -0.14 3.27; H4 0.05 -0.73 4.74; C5 -1.28 -0.21 3.14; H6 -1.27 -1.20 2.64; C7 -2.56 -0.01 3.91; H8 -2.62 -0.74 4.73; H9 -2.60 1.00 4.35; H10 -3.43 -0.14 3.26; O11 -1.27 0.71 1.96; H12 -1.35 1.65 2.27; Mo(s) -2.64 0.70 0.05; Mo(s) 0.14 0.60 0.06"}, "run_times": ["a search for a fragment's poses with the learned potential PET-MAD (76 atoms): 435 s on 16 vCPUs (AMD EPYC).", "relaxations with a learned potential, and not DFT (76 atoms): 32 s on one shared H100.", "rev-vdW-DF2 relaxation of a slab, 6 runs (64 to 76 atoms): 29 to 325 s each on 16 vCPUs (AMD EPYC).", "rev-vdW-DF2 single point on a slab, with a search for lower electronic states, 4 runs (64 to 76 atoms): 20 to 427 s each on 16 vCPUs (AMD EPYC).", "r²SCAN+rVV10 single point on a slab, with a search for lower electronic states, 2 runs (64 to 76 atoms): 166 to 204 s each on 16 vCPUs (AMD EPYC).", "optB88-vdW single point on a slab, with a search for lower electronic states, 2 runs (64 to 76 atoms): 41 to 77 s each on 16 vCPUs (AMD EPYC).", "RPBE single point on a slab, with a search for lower electronic states, 2 runs (64 to 76 atoms): 45 to 63 s each on 16 vCPUs (AMD EPYC).", "rev-vdW-DF2 force constants of an adsorbate by finite differences in the DFT code, 2 runs (76 atoms): 780 to 784 s each on 16 vCPUs (AMD EPYC)."]}